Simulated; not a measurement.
{"material": "amorphous SiO₂/largely crystalline HfO₂ with an oxide layer of 50% Cs and 50% Sc", "family": "dipole layers between amorphous silica and largely crystalline hafnia", "design": {"dopant": "Cs", "codopant": "Sc", "share": 50}, "added_cations_1e14_per_cm2": {"Cs": 3.63, "Sc": 3.63}, "method": "Learned potentials made this structure. NEP89 quenched the two films, and PET-MAD relaxed them, and then, with every mass set to 25 u, melted the middle of the stack at 5000 K, held it at 3200 K for 4.5 ps, cooled it to 1400 K in 9 ps and then to 100 K, and relaxed it. r²SCAN at 500 eV (PAW, Γ point, dipole correction) then relaxed it for up to 12 steps, towards 0.12 eV/Å. Atoms tagged 0 stayed where the potentials put them, and those tagged 2 moved as one body. The undoped stacks' and crystalline oxides' values were calculated beforehand in the DFT code, with the same PAW files. A threshold shift is the vacuum step of a blank, which is the same stack with a layer of HfO₂, less this stack's.", "check_against_measurements": "This method missed its check: for six elements, differences between mean shifts were 0.32 V off, where 0.25 was allowed and predicting no change gives 0.44. That supports a large change's direction, and not its size. The other quantities are unchecked. No measured shift was compared for Cs. Measured with Sc alone, in other stacks: −0.05 V for a whole film of its oxide, with fixed charge taken out (Adachi et al., ECS Transactions 11(4), 157, 2007).", "limits": "There is no silicon channel, gate metal or fixed charge, and the layer was put at the interface by hand. The potentials have no explicit long-range electrostatics. PET-MAD's energies favour large dipoles more than r²SCAN's do, so it probably exaggerates differences between layers. The slab's free faces can set its gap. The melt's height is fixed by an assumed volume for each oxide, which the added thickness mostly repeats.", "note": "This is one small glass. Its step scatters from glass to glass by 0.6 to 1.2 V, depending on the layer, so only the mean of many is a prediction. A state's shares are as the DFT code divides it among the atoms, and another division would give other shares.", "zero_of_the_shifts": "The blank only adds HfO₂ to HfO₂, which should shift nothing, yet its vacuum step lies 0.26 ± 0.05 V from that of the stack with no layer, for an unknown cause. So the zero of these shifts is unsure by about that much, and those from the blank were mostly more negative than the measured ones.", "threshold_shift_of_all_cells_V": {"mean": -1.004, "standard_error": 0.094, "cells": 127, "mean_from_the_stack_with_no_layer": -0.738}, "r2SCAN": {"vacuum_step_hafnia_less_silica_eV": -0.603, "slab_gap_eV": 4.274, "highest_filled_state_shares": {"Si": 0.0, "O": 0.95, "Hf": 0.05, "Cs": 0.0, "Sc": 0.0}, "lowest_empty_state_shares": {"Si": 0.25, "O": 0.6, "Hf": 0.02, "Cs": 0.07, "Sc": 0.06}, "threshold_shift_V": -1.176, "largest_force_left_eV_per_angstrom": 0.093, "dopants": {"Cs": {"effective_coordination_number": 6.37, "oxygen_bond_angstrom": 3.192, "share_of_its_oxygens_on_Si": 0.48, "share_of_its_oxygens_on_Hf": 0.48}, "Sc": {"effective_coordination_number": 3.93, "oxygen_bond_angstrom": 2.006, "share_of_its_oxygens_on_Si": 0.43, "share_of_its_oxygens_on_Hf": 0.5}}, "Si_O_Si_bridges": 44, "oxygens_on_one_Si": 7, "O_O_bonds": 0}, "structure_from_the_learned_potentials": {"cell_angstrom": [10.5, 10.5, 30.0], "elements": "Si O O Si O O O O O O O O O O Si O O O O Si O Si O Si O O O Si O O Si O Si Si O O O O O Si O O Si Si Si Si Si O O O O O O Si Si O O O Si Si Si Si O O O O O O Si Si O O O O O Hf O O Hf Hf O O O Hf Hf O Hf O Hf O O Hf O O O O O O O O O O Hf Hf O Hf O Hf Hf Hf O O Hf O O O O O O O O Hf O O O O O O Hf O O Hf O Hf Hf O Hf O Hf Hf Hf O O O O O Cs Sc Cs O Sc Cs O Sc O O Cs Sc O O", "tags": "0110000011001011011111110101001001100110111010111110011011000011000001101222211212122212221112222212212111211111211122111211212112221111222121221111111111111111", "positions_angstrom": [[5.218, 5.362, 8.187], [8.504, 8.11, 14.234], [9.101, 5.872, 10.291], [4.324, 3.213, 6.298], [1.137, 1.319, 6.114], [6.629, 0.207, 6.317], [0.399, 10.289, 8.268], [4.559, 6.758, 7.628], [1.628, 5.526, 9.009], [2.488, 2.843, 12.753], [2.836, 3.386, 5.656], [2.194, 7.564, 6.844], [0.865, 7.887, 10.086], [7.838, 1.337, 8.434], [1.557, 3.894, 9.21], [0.03, 3.704, 9.718], [4.456, 1.588, 6.427], [9.335, 9.538, 10.138], [6.249, 9.197, 13.224], [9.756, 6.972, 14.219], [5.489, 5.654, 9.773], [4.214, 10.015, 9.619], [6.112, 3.102, 13.464], [8.357, 6.096, 11.709], [0.028, 6.51, 5.696], [0.503, 0.467, 11.8], [10.154, 7.907, 7.849], [1.744, 6.523, 10.313], [5.563, 3.87, 5.422], [4.366, 4.037, 7.721], [2.732, 4.051, 11.754], [4.326, 9.26, 6.476], [7.028, 4.199, 6.124], [9.308, 4.664, 9.228], [1.786, 0.456, 15.392], [3.38, 8.829, 8.84], [7.637, 2.713, 6.332], [5.217, 9.33, 10.725], [7.154, 4.992, 11.891], [1.472, 2.885, 6.393], [5.039, 7.211, 12.219], [8.606, 10.1, 12.538], [4.932, 8.896, 12.269], [0.607, 7.782, 6.526], [4.617, 6.179, 11.05], [0.201, 0.11, 6.647], [9.51, 0.179, 11.31], [7.791, 7.614, 11.769], [0.665, 7.726, 14.348], [9.456, 5.997, 12.912], [3.654, 9.669, 12.863], [1.792, 2.91, 7.984], [9.182, 0.542, 6.336], [7.787, 8.768, 12.926], [7.699, 2.224, 9.809], [9.522, 5.233, 7.745], [6.364, 2.623, 10.756], [2.692, 3.448, 10.253], [10.381, 8.952, 9.081], [7.81, 1.194, 6.832], [5.103, 0.162, 6.868], [3.623, 8.076, 7.415], [8.038, 3.71, 9.303], [8.744, 1.548, 10.847], [5.194, 0.178, 8.476], [0.514, 9.245, 5.812], [6.644, 5.122, 7.419], [0.252, 3.848, 5.92], [9.777, 5.136, 6.158], [6.174, 3.664, 12.025], [4.398, 4.662, 11.828], [8.309, 4.967, 5.436], [0.099, 1.76, 20.478], [5.388, 8.434, 22.753], [5.389, 5.715, 22.569], [1.891, 6.97, 24.15], [1.89, 5.716, 22.569], [7.272, 6.985, 20.368], [8.986, 5.849, 20.367], [5.386, 1.714, 24.142], [7.131, 1.788, 20.805], [3.636, 0.421, 24.507], [3.63, 1.918, 20.603], [7.137, 9.552, 23.039], [0.138, 4.307, 23.056], [1.885, 3.189, 22.76], [3.53, 8.726, 18.735], [7.134, 2.862, 24.576], [8.884, 1.714, 24.145], [8.887, 3.193, 22.763], [1.818, 4.424, 18.968], [3.696, 3.253, 18.959], [5.476, 2.044, 18.84], [7.137, 8.116, 24.572], [1.881, 0.466, 22.555], [8.892, 5.721, 22.575], [8.884, 0.467, 22.556], [1.89, 8.436, 22.752], [7.132, 8.001, 17.27], [0.135, 2.861, 24.578], [5.386, 0.464, 22.555], [5.508, 4.543, 18.866], [3.637, 4.304, 23.049], [1.901, 0.7, 20.43], [0.124, 7.052, 20.801], [5.522, 5.791, 20.427], [3.639, 8.118, 24.571], [1.742, 5.747, 20.466], [7.16, 3.13, 19.347], [0.015, 3.144, 18.944], [7.006, 9.802, 20.882], [3.661, 4.857, 20.817], [5.388, 6.968, 24.151], [0.097, 4.488, 20.872], [4.964, 7.388, 19.374], [8.819, 4.381, 18.928], [7.134, 0.42, 24.511], [3.641, 5.673, 24.524], [5.314, 9.889, 18.776], [9.481, 6.883, 18.638], [1.812, 9.848, 18.919], [3.638, 9.553, 23.035], [7.161, 4.508, 20.927], [3.507, 3.085, 16.979], [7.138, 5.673, 24.529], [3.629, 9.817, 20.836], [8.888, 8.439, 22.761], [0.16, 9.798, 20.911], [8.855, 0.563, 20.395], [5.388, 3.188, 22.757], [0.146, 5.674, 24.532], [1.884, 1.714, 24.143], [8.708, 1.872, 18.783], [5.321, 0.682, 20.425], [6.867, 8.559, 19.14], [9.403, 6.121, 15.549], [0.139, 9.555, 23.037], [0.133, 0.42, 24.512], [8.89, 6.971, 24.157], [0.229, 8.478, 19.276], [7.137, 4.307, 23.054], [8.819, 9.459, 19.104], [3.635, 2.862, 24.572], [0.142, 8.117, 24.571], [3.243, 8.562, 16.792], [2.123, 7.286, 19.224], [5.255, 0.516, 15.688], [2.442, 0.742, 12.143], [9.483, 2.709, 14.242], [0.186, 8.654, 17.114], [8.998, 7.584, 16.881], [1.842, 5.624, 16.358], [3.229, 0.514, 10.392], [1.905, 1.916, 16.727], [0.289, 2.978, 16.958], [1.744, 5.409, 11.648], [5.907, 5.614, 15.721], [1.577, 9.059, 15.737], [3.313, 6.877, 10.443], [1.964, 1.911, 18.739]]}, "structure_after_r2SCAN": {"cell_angstrom": [10.5, 10.5, 30.0], "elements": "Si O O Si O O O O O O O O O O Si O O O O Si O Si O Si O O O Si O O Si O Si Si O O O O O Si O O Si Si Si Si Si O O O O O O Si Si O O O Si Si Si Si O O O O O O Si Si O O O O O Hf O O Hf Hf O O O Hf Hf O Hf O Hf O O Hf O O O O O O O O O O Hf Hf O Hf O Hf Hf Hf O O Hf O O O O O O O O Hf O O O O O O Hf O O Hf O Hf Hf O Hf O Hf Hf Hf O O O O O Cs Sc Cs O Sc Cs O Sc O O Cs Sc O O", "tags": "0110000011001011011111110101001001100110111010111110011011000011000001101222211212122212221112222212212111211111211122111211212112221111222121221111111111111111", "positions_angstrom": [[5.218, 5.362, 8.187], [8.445, 7.939, 14.158], [8.955, 5.896, 10.165], [4.324, 3.213, 6.298], [1.137, 1.319, 6.114], [6.629, 0.207, 6.317], [0.399, 10.289, 8.268], [4.559, 6.758, 7.628], [1.589, 5.517, 9.007], [2.456, 2.811, 12.75], [2.836, 3.386, 5.656], [2.194, 7.564, 6.844], [0.849, 7.884, 10.088], [7.838, 1.337, 8.434], [1.512, 3.888, 9.208], [-0.014, 3.705, 9.721], [4.456, 1.588, 6.427], [9.285, 9.52, 10.091], [6.226, 9.168, 13.186], [9.651, 6.743, 14.048], [5.464, 5.644, 9.765], [4.211, 10.013, 9.627], [5.992, 3.032, 13.361], [8.21, 6.048, 11.583], [0.028, 6.51, 5.696], [0.456, 0.447, 11.717], [10.154, 7.907, 7.849], [1.715, 6.508, 10.314], [5.563, 3.87, 5.422], [4.366, 4.037, 7.721], [2.674, 4.012, 11.744], [4.326, 9.26, 6.476], [7.028, 4.199, 6.124], [9.256, 4.64, 9.203], [1.597, 0.134, 15.039], [3.38, 8.829, 8.84], [7.637, 2.713, 6.332], [5.218, 9.291, 10.702], [7.019, 4.948, 11.801], [1.472, 2.885, 6.393], [4.987, 7.168, 12.213], [8.616, 9.991, 12.534], [4.91, 8.851, 12.24], [0.607, 7.782, 6.526], [4.579, 6.153, 11.035], [0.201, 0.11, 6.647], [9.452, 0.135, 11.29], [7.688, 7.574, 11.696], [0.586, 7.432, 14.095], [9.346, 5.847, 12.713], [3.617, 9.586, 12.829], [1.792, 2.91, 7.984], [9.182, 0.542, 6.336], [7.744, 8.686, 12.887], [7.633, 2.193, 9.809], [9.522, 5.233, 7.745], [6.25, 2.593, 10.665], [2.638, 3.421, 10.247], [10.381, 8.952, 9.081], [7.81, 1.194, 6.832], [5.103, 0.162, 6.868], [3.623, 8.076, 7.415], [8.0, 3.674, 9.307], [8.627, 1.495, 10.885], [5.194, 0.178, 8.476], [0.514, 9.245, 5.812], [6.644, 5.122, 7.419], [0.252, 3.848, 5.92], [9.777, 5.136, 6.158], [6.028, 3.628, 11.937], [4.351, 4.614, 11.78], [8.309, 4.967, 5.436], [-0.35, 1.267, 20.092], [4.916, 7.929, 22.399], [4.917, 5.21, 22.214], [1.419, 6.465, 23.796], [1.418, 5.211, 22.214], [6.815, 6.485, 20.024], [8.527, 5.363, 20.005], [4.914, 1.209, 23.788], [6.675, 1.293, 20.466], [3.164, -0.084, 24.152], [3.165, 1.425, 20.286], [6.665, 9.047, 22.685], [-0.334, 3.802, 22.702], [1.413, 2.684, 22.406], [3.092, 8.252, 18.466], [6.662, 2.356, 24.222], [8.413, 1.209, 23.79], [8.416, 2.688, 22.409], [1.337, 3.948, 18.628], [3.241, 2.803, 18.676], [5.005, 1.566, 18.515], [6.665, 7.611, 24.218], [1.409, -0.039, 22.201], [8.42, 5.215, 22.221], [8.412, -0.038, 22.202], [1.418, 7.931, 22.398], [6.644, 7.542, 16.927], [-0.336, 2.356, 24.224], [4.914, -0.042, 22.2], [5.078, 4.064, 18.536], [3.166, 3.799, 22.695], [1.44, 0.227, 20.073], [-0.343, 6.558, 20.454], [5.078, 5.302, 20.095], [3.167, 7.613, 24.217], [1.268, 5.258, 20.125], [6.703, 2.637, 19.018], [-0.446, 2.673, 18.584], [6.554, 9.305, 20.533], [3.199, 4.346, 20.442], [4.917, 6.463, 23.797], [-0.376, 3.994, 20.513], [4.513, 6.892, 19.048], [8.356, 3.895, 18.566], [6.662, -0.085, 24.157], [3.169, 5.168, 24.169], [4.872, 9.41, 18.462], [9.012, 6.43, 18.284], [1.368, 9.375, 18.578], [3.167, 9.048, 22.681], [6.706, 4.013, 20.582], [3.116, 2.768, 16.682], [6.667, 5.168, 24.175], [3.169, 9.314, 20.488], [8.417, 7.934, 22.407], [-0.314, 9.308, 20.551], [8.395, 0.061, 20.034], [4.916, 2.683, 22.403], [-0.326, 5.168, 24.178], [1.412, 1.209, 23.789], [8.234, 1.374, 18.435], [4.868, 0.199, 20.094], [6.404, 8.06, 18.808], [9.246, 5.818, 15.297], [-0.332, 9.049, 22.683], [-0.339, -0.086, 24.158], [8.419, 6.466, 23.803], [-0.207, 7.994, 18.936], [6.666, 3.802, 22.7], [8.35, 8.976, 18.726], [3.164, 2.357, 24.218], [-0.329, 7.612, 24.217], [2.883, 8.148, 16.516], [1.675, 6.806, 18.9], [4.959, 0.098, 15.668], [2.38, 0.662, 12.194], [8.991, 2.806, 14.037], [-0.227, 8.259, 16.795], [8.55, 7.254, 16.562], [1.541, 5.274, 16.091], [3.234, 0.488, 10.442], [1.535, 1.609, 16.349], [-0.152, 2.563, 16.609], [1.719, 5.39, 11.638], [5.351, 5.054, 15.618], [1.264, 8.761, 15.53], [3.285, 6.851, 10.417], [1.562, 1.435, 18.357]]}, "run_times": ["melt and quench of 2 cells with the learned potential PET-MAD, 64 runs (160 atoms): 2,066 to 4,854 s each on 4 vCPUs (AMD EPYC, Intel Xeon).", "r²SCAN relaxation, 127 runs (160 atoms): 124 to 1,353 s each on 16 vCPUs (AMD EPYC, Intel Xeon).", "HSE06 single point, 4 runs (160 atoms): 469 to 1,361 s each on 16 vCPUs (AMD EPYC, Intel Xeon)."]}